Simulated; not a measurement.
{"formula": "MgPdPtCu", "space_group": "F-43m", "property": "Bader charges", "method": {"name": "r²SCAN, with Bader's analysis of the density", "program": "our DFT code", "known_error": "In our tests on over 100 crystals, our DFT code's and VASP's mean charges of an element differed by 0.01 e in the median, and by about 0.3 e at most, in perchlorates, where our DFT code's match a calculation with all the electrons."}, "notes": ["A Bader charge is not an oxidation state: in a salt it's usually smaller, and in an alloy it also counts how the atoms share the space.", "Our own script averages the atoms' charges, and gives any maximum of the density on a bond between two like atoms of a non-metal or metalloid to those atoms.", "Electrons between the atoms, as in an electride, count as an atom's unless the density has a maximum there.", "The values leave out spin–orbit coupling."], "structure": {"cell": {"a": 6.108}, "sites": [["Mg", "4a", 0, 0, 0], ["Pd", "4c", 0.25, 0.25, 0.25], ["Pt", "4d", 0.75, 0.75, 0.75], ["Cu", "4b", 0.5, 0.5, 0.5]], "relaxed_in": "r²SCAN", "starting_structure": "a calculated one from the Alexandria database"}, "values": {"mean_charges_e": {"Mg": 1.62, "Pd": -0.62, "Pt": -1.21, "Cu": 0.21}, "mean_basin_volumes_Å3": {"Mg": 5.0, "Pd": 18.3, "Pt": 22.2, "Cu": 11.5}}, "ground_state": {"method": "r²SCAN", "program": "our DFT code", "energy_above_hull_meV_per_atom": 17, "magnetic_order": "none"}, "run_times": {"this_property": ["Our DFT code, r²SCAN single point with Bader charges (4 atoms, 16×16×16 k-mesh): 22 s on 4 vCPUs (Intel Xeon)."]}}